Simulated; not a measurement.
{"formula": "CsTmZnS3", "space_group": "Cmcm", "property": "electric field gradients and quadrupole couplings", "method": {"name": "r²SCAN+rVV10", "program": "our DFT code", "known_error": "In our tests on 74 crystals, 83 quadrupole couplings of various elements lay typically 10% from the measured ones, and within 25% four times in five, though small ones can be far off."}, "notes": ["The gradients are for atoms at rest. Vzz is the tensor's principal value of largest size. A coupling is the size of eQVzz/h, for the isotope's tabulated quadrupole moment Q (Stone, IAEA, INDC(NDS)-0833, 2021). A site's number counts its element's sites in the structure's order.", "Any hyperfine field from the 4f moments of Tm is left out.", "The remaining notes are on the crystal's structure and ground state.", "Tm is calculated as trivalent, with its 4f electrons held in the core, so their moment and levels are left out. Its PAW file is pslibrary's, regenerated with an added f projector that was set by agreement with VASP.", "Tm's empty 4f level may really lie below the conduction band, and narrow the gap.", "The gap in r²SCAN+rVV10 is usually too narrow, unless a real 4f level lies inside it."], "values": {"sites": {"Cs": {"Vzz_1e21_V_per_m2": 7.44, "asymmetry": 0.4, "isotope": "133Cs", "quadrupole_coupling_size_MHz": 0.617, "highest_NQR_line_MHz": 0.13}, "Tm": {"Vzz_1e21_V_per_m2": null}, "Zn": {"Vzz_1e21_V_per_m2": -4.54, "asymmetry": 0.04, "Vzz_axis": "along c", "isotope": "67Zn", "quadrupole_coupling_size_MHz": 13.4, "highest_NQR_line_MHz": 4.02}, "S1": {"Vzz_1e21_V_per_m2": 5.21, "asymmetry": 0.49, "isotope": "33S", "quadrupole_coupling_size_MHz": 8.75, "highest_NQR_line_MHz": 4.54}, "S2": {"Vzz_1e21_V_per_m2": 6.86, "asymmetry": 0.03, "isotope": "33S", "quadrupole_coupling_size_MHz": 11.5, "highest_NQR_line_MHz": 5.76}}}, "structure": {"cell": {"a": 3.938, "b": 15.282, "c": 10.377}, "sites": [["Cs", "4c", 0, 0.2609, 0.25], ["Tm", "4a", 0, 0, 0], ["Zn", "4c", 0, 0.5413, 0.25], ["S", "4c", 0, 0.95, 0.25], ["S", "8f", 0, 0.3852, 0.5571]], "relaxed_in": "r²SCAN+rVV10", "starting_structure": "a calculated one from the Alexandria database"}, "ground_state": {"method": "r²SCAN+rVV10", "program": "our DFT code", "energy_above_hull_meV_per_atom": 0, "magnetic_order_without_4f_moments": "none"}, "notes_on_the_results": {"notes": ["In 10²¹ V/m², Vzz comes out as +7.54 (asymmetry 0.48) at Tm. That isn't given as a value, since the 4f electrons are frozen as a round shell, which leaves out their own gradient."]}, "run_times": {"this_property": ["Our DFT code, r²SCAN+rVV10 single point with electric field gradients (12 atoms, 120 k-points): 33 s on 4 vCPUs (Intel Xeon)."]}}